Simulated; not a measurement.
{"formula": "W3MoS8", "space_group": "P-6m2", "property": "surface energy and band edges", "of": {"face": "(0 0 0 1)", "terminations": ["S, with Mo at 1.56 Å beneath it as cut", "S, with W at 1.56 Å, S at 3.12 Å, S at 6.24 Å, W at 7.81 Å, S at 9.37 Å, S at 12.49 Å and W at 14.05 Å beneath it as cut"]}, "method": {"name": "r²SCAN+rVV10 on a slab, with HSE06 for the band edges that are marked so", "program": "dft", "known_error": "In our tests on ten faces, ionisation energies were on average 0.4 eV off in HSE06 and 0.8 in r²SCAN, and up to 1.1 and 1.7 too low (MgO), and seven faces' affinities 0.3 and 0.4 eV off on average, and up to 0.9 and 1.2; the surface energy is untested."}, "notes": ["Layers, chains or molecules can stay where they began, with forces under the limit, so the outer atoms' moves are unsure.", "The cut breaks no bond between nearest neighbours.", "The slab's two sides differ, so its energy and stress are their means, and any pair of numbers is in the order of the terminations.", "The slab is bare and stoichiometric. A learned potential (PET-OMat) chose its cut, and r²SCAN+rVV10 relaxed it from the crystal's own positions, with its middle held. A reconstruction may have been missed.", "The values leave out spin–orbit coupling."], "caution": "The crystal's structure or ground state is in some doubt; see the notes after the results.", "values": {"mean_surface_energy_J_per_m2": 0.2, "cleavage_energy_meV_per_A2": 24.7, "ionisation_energy_eV": [5.35, 5.31], "electron_affinity_eV": [4.4, 4.37], "ionisation_energy_hse06_eV": [5.53, 5.5], "electron_affinity_hse06_eV": [4.22, 4.2], "mean_tensile_surface_stress_averaged_over_directions_N_per_m": 0.0, "outer_atoms_move_out_from_slab_middle_A": [{"S": 0.0}, {"S": 0.0}]}, "structure": {"cell": {"a": 3.171, "c": 24.954}, "sites": [["W", "1a", 0, 0, 0], ["W", "2h", "1/3", "2/3", 0.2503], ["Mo", "1b", 0, 0, 0.5], ["S", "2g", 0, 0, 0.1877], ["S", "2g", 0, 0, 0.3129], ["S", "2h", "1/3", "2/3", 0.0626], ["S", "2h", "1/3", "2/3", 0.4376]], "relaxed_in": "r²SCAN+rVV10", "starting_structure": "an ordered model of a disordered alloy, made by putting other elements into a structure from the Materials Project or the Crystallography Open Database and relaxing it with the learned potential PET-OMat", "slab": {"atoms": 24, "thickness_A": 49.9, "surface_cell": {"a": 3.17, "b": 3.17, "gamma": 120.0}}}, "ground_state": {"method": "r²SCAN+rVV10", "program": "dft", "energy_above_hull_meV_per_atom": 0, "magnetic_order": "none"}, "notes_on_the_results": {"notes": ["Another cut of this face gives 0.2 J/m², as the mean of its two sides.", "The remaining notes are on the crystal's structure and ground state.", "At its size, the gap in r²SCAN+rVV10 is typically 20 to 40% too narrow, by our tests, and can be under half the real one."]}, "run_times": {"this_property": ["The learned potential PET-OMat, first guess at the structure, which DFT may not use (12 atoms): 9 s on 4 vCPUs (Intel Xeon).", "The learned potential PET-OMat, screening and relaxations of candidate slabs, 2 runs: 2.1 min (at most 200 atoms, 1 face) and 6.6 min (at most 128 atoms, 14 faces) on 16 vCPUs (AMD EPYC).", "r²SCAN+rVV10 single point, 4 runs (24 atoms, 81 k-points, cell with vacuum): 11 to 13 s each on 16 vCPUs (AMD EPYC), summing to 48 s.", "r²SCAN+rVV10 single point, 5 runs (12 atoms): from 5 s (36 k-points, cell with vacuum) to 11 s (81 k-points, cell with vacuum) on 4 vCPUs (AMD EPYC), summing to 43 s.", "r²SCAN+rVV10 relaxation in a fixed cell, 4 runs (49 k-points, cell with vacuum, 2 steps): from 5 s (12 atoms) to 13 s (24 atoms) on 16 vCPUs (AMD EPYC), summing to 34 s.", "r²SCAN+rVV10 single point with band energies, 2 runs (24 atoms, 81 k-points, bands at 19 k-points, cell with vacuum): 16 to 17 s each on 16 vCPUs (AMD EPYC).", "r²SCAN+rVV10 single point with band energies (12 atoms, 162 k-points, bands at 1 k-point): 14 s on 4 vCPUs (AMD EPYC).", "HSE06 single point with band energies (12 atoms, 162 k-points, bands at 1 k-point): 44 s on 16 vCPUs (AMD EPYC).", "HSE06 single point, 3 runs (12 atoms): from 29 s (36 k-points, cell with vacuum) to 64 s (162 k-points) on 16 vCPUs (AMD EPYC), summing to 2.1 min.", "Together these used 3.7 vCPU-hours.", "These runs were for 2 cuts of its faces together."]}}